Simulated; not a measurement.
{"formula": "RbMnSnBr5", "space_group": "C2/c", "property": "altermagnetism and spin splitting", "method": {"name": "r²SCAN+U+rVV10 (U = 1.7 eV on Mn)", "program": "dft", "known_error": "Its classing of a given order agreed with a second analysis for all 137 antiferromagnets in our tests, so it is as sure as the calculated order and structure."}, "notes": ["The values leave out spin–orbit coupling.", "The remaining notes are on the crystal's structure and ground state.", "In our tests on five chlorides and bromides, the gap in r²SCAN with a U was up to 1.5 eV too narrow.", "r²SCAN+U+rVV10 can choose the wrong magnetic order, or give one to a crystal that really has none."], "values": {"is_altermagnet": false, "largest_spin_moment_within_a_sphere_μB": 4.43}, "structure": {"cell": {"a": 9.472, "b": 12.869, "c": 10.282, "beta": 113.13}, "sites": [["Rb", "4e", 0, 0.3557, 0.25], ["Mn", "4e", 0, 0.6845, 0.25], ["Sn", "4a", 0, 0, 0], ["Br", "4e", 0, 0.0964, 0.25], ["Br", "8f", 0.1257, 0.2099, 0.6204], ["Br", "8f", 0.1773, 0.4286, 0.9494]], "relaxed_in": "r²SCAN+U+rVV10 (U = 1.7 eV on Mn)", "starting_structure": "a calculated one from the Alexandria database"}, "ground_state": {"method": "r²SCAN+U+rVV10", "program": "dft", "energy_above_hull_meV_per_atom": 77, "magnetic_order": "antiferromagnetic"}, "notes_on_the_results": {"notes": ["In the calculated order, spins are opposed in all of the Mn–Mn pairs at 5.71 Å and in all at 7.00 Å. The real crystal's pattern can be another.", "It isn't an altermagnet, since an inversion takes one spin's atoms to the other's, which makes the two spins' bands the same at every k-point. None of the orders that were searched is one."]}}